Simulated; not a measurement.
{"formula": "SrAg2(CO3)2", "space_group": "P-3", "property": "band gap under pressure", "method": {"name": "r²SCAN+rVV10, from cells of slightly less and more volume with the shape and atoms relaxed, at 0 K", "program": "dft", "known_error": "In our tests of r²SCAN on nine mostly stiff crystals without moments, the gap's dE/d ln V was on average 1.0 eV from the measured one and its dE/dP 7 meV per GPa, though a soft crystal's error per GPa can be many times that."}, "notes": ["The remaining notes are on the crystal's structure and ground state.", "r²SCAN+rVV10 puts Cu's and Ag's filled d levels too high, so such a compound's gap is typically 0.8 to 1.5 eV too narrow, and can close."], "caution": "Some of these results are doubtful; see the notes after them.", "structure": {"cell": {"a": 5.446, "c": 5.938}, "sites": [["Ag", "2d", "1/3", "2/3", 0.2873], ["Sr", "1a", 0, 0, 0], ["C", "2d", "1/3", "2/3", 0.7571], ["O", "6g", 0.118, 0.4136, 0.7572]], "relaxed_in": "r²SCAN+rVV10", "starting_structure": "a calculated one from the Alexandria database"}, "values": {"gap_slope_with_pressure_meV_per_GPa": 60.2, "gap_slope_with_log_volume_eV": -2.42, "least_direct_gap_slope_with_log_volume_eV": -2.59, "hydrostatic_bulk_modulus_GPa": 40.2}, "ground_state": {"method": "r²SCAN+rVV10", "program": "dft", "energy_above_hull_meV_per_atom": 102, "band_gap_eV": 2.64, "magnetic_order": "none"}, "notes_on_the_results": {"notes": ["With 2% less and more volume (steps of 0.02 in ln V), and the shape and atoms relaxed, the pressure changes by +0.86 and −0.75 GPa, which is a bulk modulus of 40.2 GPa. Each 1% of volume changes a by 0.06% and c by 0.89%.", "The r²SCAN+rVV10 gap changes by +50 meV when squeezed and by −47 meV when stretched, so dE/d ln V is −2.42 eV and dE/dP is 60.2 meV per GPa.", "The least direct gap changes by +54 meV when squeezed and by −50 meV when stretched, so its dE/d ln V is −2.59 eV and its dE/dP is 64.3 meV per GPa.", "In this method a strain lowers the structure's energy, so it is mechanically unstable, and these results are for it with its symmetry kept."]}, "run_times": {"this_property": ["r²SCAN+rVV10 relaxation in a fixed cell, 5 runs (11 atoms, 324 k-points): from 5 s (1 step) to 12 s (4 steps) on 16 vCPUs, summing to 42 s.", "r²SCAN+rVV10 single point with band energies, 3 runs (11 atoms, 72 k-points, bands at 56 k-points): 15 to 21 s each on 4 vCPUs, summing to 55 s.", "Together these used 15 vCPU-minutes."]}}